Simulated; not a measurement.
{"formula": "Fe4Rh", "space_group": "R-3m", "property": "orbital make-up of the electronic states", "method": {"name": "r²SCAN, with Löwdin's projections of the states", "program": "our DFT code", "known_error": "In our tests on 61 crystals, our DFT code and VASP agreed within 0.05 eV on a centre and 1 point on a share nine times in ten, but another choice of orbitals often changes a share by 10 to 60% of itself, and typically moves a centre by 0.1 eV, or by 0.3 for an early metal's d and 0.7 for a metal's p."}, "notes": ["Our DFT code projects the states on free atoms' orbitals, made orthogonal by Löwdin's method, and our own script averages over energy, so counts and shares are approximate.", "A shell's centre is the mean energy of the middle 80% of its filled states, over all its element's atoms, and its marks are the means around their 10% and 90% points. Its count includes its share of the bonds, so a formally empty shell has one too.", "Energies are from the Fermi level, and states are counted down to −12 eV. A shell may have gaps between its marks, so its centre is a mean and needn't be a level. Weight in a distant band can pull a mark far out, and the centre too.", "Densities of states are of both spins, and are converged to about 5%, except beside narrow peaks and in dips. Those at the Fermi level are averaged over about 0.1 eV, so beside a steep edge they take in its tail.", "The rest of the states lies in shells that aren't named, such as most elements' outer s, or in no orbital, as between the atoms. Most metals' empty p shells aren't projected on, so their neighbours' counts and shares take in part of that weight.", "The remaining notes are on the crystal's structure and ground state.", "Another structure of this formula, one from Alexandria in space group I4/m, lies 6 meV per atom below the crystal.", "r²SCAN puts the magnetic metals Cr, Fe and Co too low in energy beside many of their compounds, so one that has been made can seem unstable, most of all where that element is among its competing phases.", "r²SCAN can give a metal moments that are too large, or that the real one lacks, and can choose the wrong order."], "caution": "The crystal's structure or ground state is in some doubt; see the notes after the results.", "values": {"filled_shells": {"Fe 3d": {"electrons_per_atom": 6.7, "centre_eV": -2.65, "lower_mark_eV": -4.8, "upper_mark_eV": -0.8}, "Rh 4d": {"electrons_per_atom": 8.4, "centre_eV": -3.17, "lower_mark_eV": -5.2, "upper_mark_eV": -1.2}}, "states_at_the_fermi_level_per_eV_per_atom": 0.38, "mean_states_per_eV_per_atom_in_ranges_from_the_fermi_level": {"−1.5 to 0 eV": 1.2, "−0.3 to 0 eV": 0.48, "0 to 0.3 eV": 0.35, "0 to 1.5 eV": 0.63}, "shares_at_the_fermi_level_percent": {"Fe 3d": 69, "Rh 4d": 10, "the rest": 21}, "states_at_the_fermi_level_per_eV_per_atom_of_its_element": {"Fe 3d": 0.33, "Rh 4d": 0.19}}, "structure": {"cell": {"a": 4.113, "c": 12.735}, "sites": [["Fe", "6c", 0, 0, 0.1991], ["Fe", "6c", 0, 0, 0.4027], ["Rh", "3a", 0, 0, 0]], "relaxed_in": "r²SCAN", "starting_structure": "a calculated one from the Alexandria database"}, "ground_state": {"method": "r²SCAN", "program": "our DFT code", "energy_above_hull_meV_per_atom": 13, "magnetic_order": "ferromagnetic"}, "notes_on_the_results": {"notes": ["Within 1.5 eV of the Fermi level the density of states, per eV and atom and averaged over about 0.1 eV, is highest (1.66) at −1.20 eV. Within 1.5 eV of the Fermi level it is lowest (0.35) at +0.20 eV.", "The remaining notes are on the crystal's structure and ground state.", "The ground state leaves out spin–orbit coupling, which is strong on Rh, and can change or remove the moments, and with them the order and any gap."]}, "run_times": {"this_property": ["Our DFT code, r²SCAN single point with density of states (5 atoms, 10×10×10 k-mesh, 19×19×19 k-mesh for the density of states, spin-polarised): 79 s on 16 vCPUs (Intel Xeon)."]}}